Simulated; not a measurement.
{"formula": "Zr5Ga4", "space_group": "P6_3/mcm", "property": "pair of antisites", "of": {"defect": "Ga and Zr on each other's sites", "charge": 0}, "method": {"name": "r²SCAN supercell, relaxed in a fixed cell", "program": "dft", "known_error": "It wasn't checked against measurement; in our tests larger cells changed it by up to 0.52 eV, and may change it by more where the two atoms aren't neighbours or leave their sites."}, "notes": ["Two nearby atoms of unlike elements, from among Ga and Zr, were exchanged in an antiferromagnetic supercell of 108 atoms that repeats every 11.5 Å, and all atoms were relaxed in the fixed cell.", "An element's sites are numbered in the order in which the structure lists them."], "caution": "The crystal's structure or ground state is in some doubt; see the notes after the results.", "values": {"energy_to_exchange_two_nearby_atoms_eV": 1.91}, "structure": {"cell": {"a": 8.378, "c": 5.759}, "sites": [["Zr", "4d", "1/3", "2/3", 0], ["Zr", "6g", 0.2746, 0, 0.25], ["Ga", "2b", 0, 0, 0], ["Ga", "6g", 0.6206, 0, 0.25]], "relaxed_in": "r²SCAN", "starting_structure": "a calculated one from the Materials Project"}, "ground_state": {"method": "r²SCAN", "program": "dft", "energy_above_hull_meV_per_atom": 49, "magnetic_order": "antiferromagnetic"}, "notes_on_the_results": {"notes": ["The cheapest pair is Ga2–Zr1 (2.99 Å), whose exchange takes 1.91 eV.", "The mean distance to the atoms that were nearest to each site goes from 2.95 to 3.04 Å with Zr on Ga2's site (1 Ga and 8 Zr, which end at 2.92 to 3.19 Å) and from 2.96 to 3.00 Å with Ga on Zr1's site (3 Zr and 5 Ga, which end at 2.81 to 3.33 Å). Those atoms are each site's nearest before the swap, and needn't be so afterwards.", "It has a net moment of 1.37 μB.", "The swap is set against the supercell relaxed without it, which lies 0.06 eV under the undistorted crystal. A learned potential (PET-OMat) gave DFT its first guesses, and found no other low minimum by pushing the atoms around this pair, leaving aside any in which it goes back. Also relaxed: another Ga2–Zr1 (2.99 Å), 0.01 eV higher; Ga1–Zr2 (2.71 Å), 0.06 eV higher; another Ga1–Zr2 (2.71 Å), 0.06 eV higher; Ga2–Zr2 (2.84 Å) from a pushed guess, 0.45 eV higher; another Ga2–Zr2 (2.84 Å), 0.45 eV higher; Ga2–Zr2 (2.84 Å) from its first guess, 0.54 eV higher; Ga2–Zr2 (3.01 Å), 0.56 eV higher; another Ga2–Zr2 (3.01 Å), 0.57 eV higher; Ga1–Zr1 (4.84 Å), 0.69 eV higher. Part of that comparison is only on the relaxation's coarser k-points. Further pairs were relaxed only with that potential, which puts another Ga2–Zr2 (2.90 Å) higher, though it can misrank them, but can't rule out Ga2–Zr2 (2.90 Å).", "The remaining notes are on the crystal's structure and ground state.", "Only some starts reach its moments, and DFT often gives such a metal moments that the real one lacks, so this one's may not be real."]}, "run_times": {"this_property": ["The learned potential PET-OMat, relaxations of a supercell with an antisite pair (108 atoms, 11 defect positions): 82 s on 16 vCPUs (AMD EPYC).", "r²SCAN relaxation in a fixed cell, 12 runs (108 atoms, 12 k-points, spin-polarised): from 10 min (6 steps) to 43 min (7 steps) on 16 vCPUs, summing to 4.5 h.", "r²SCAN single point, 24 runs (spin-polarised): from 28 s (36 atoms, 36 k-points) to 24 min (108 atoms, 12 k-points) on 16 vCPUs, summing to 5.2 h.", "r²SCAN single point, 5 runs (108 atoms, 80 k-points, spin-polarised): 16 to 35 min each on 32 vCPUs, summing to 2.3 h.", "Together these used 230 vCPU-hours.", "Its runs, timed or not, include those on the perfect crystal."]}}